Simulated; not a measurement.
{"formula": "La2Rh3PtAs4", "space_group": "P-4m2", "property": "orbital make-up of the electronic states", "method": {"name": "r²SCAN, with Löwdin's projections of the states", "program": "our DFT code", "known_error": "In our tests on 61 crystals, our DFT code and VASP agreed within 0.05 eV on a centre and 1 point on a share nine times in ten, but another choice of orbitals often changes a share by 10 to 60% of itself, and typically moves a centre by 0.1 eV, or by 0.3 for an early metal's d and 0.7 for a metal's p."}, "notes": ["Our DFT code projects the states on free atoms' orbitals, made orthogonal by Löwdin's method, and our own script averages over energy, so counts and shares are approximate.", "A shell's centre is the mean energy of the middle 80% of its filled states, over all its element's atoms, and its marks are the means around their 10% and 90% points. Its count includes its share of the bonds, so a formally empty shell has one too.", "Energies are from the Fermi level, and states are counted down to −12 eV, or −17 for La 5d, As 4s and As 4p. A shell may have gaps between its marks, so its centre is a mean and needn't be a level. Weight in a distant band can pull a mark far out, and the centre too.", "Densities of states are of both spins, and are converged to about 5%, except beside narrow peaks and in dips. Those at the Fermi level are averaged over about 0.1 eV, so beside a steep edge they take in its tail.", "The rest of the states lies in shells that aren't named, such as most elements' outer s, or in no orbital, as between the atoms. Most metals' empty p shells aren't projected on, so their neighbours' counts and shares take in part of that weight.", "The d shell of La is wide enough to take in part of the neighbours' states, so its weight in the filled states and at the Fermi level can be too high.", "The f shell of La is empty in the free atom, so its count is mixed in from other states, and its weight in the filled states and at the Fermi level depends much on the projection.", "These states are calculated without spin–orbit coupling, which would split Pt 5d.", "The remaining notes are on the crystal's structure and ground state.", "The magnetic orders were compared without spin–orbit coupling, which is strong on Rh, and can change which is lowest."], "caution": "The crystal's structure or ground state is in some doubt; see the notes after the results.", "structure": {"cell": {"a": 4.366, "c": 9.892}, "sites": [["La", "2g", 0, 0.5, 0.2543], ["Rh", "1a", 0, 0, 0], ["Rh", "2g", 0, 0.5, 0.6139], ["Pt", "1b", 0.5, 0.5, 0], ["As", "1c", 0.5, 0.5, 0.5], ["As", "1d", 0, 0, 0.5], ["As", "2g", 0, 0.5, 0.8612]], "relaxed_in": "r²SCAN", "starting_structure": "a calculated one from the Alexandria database"}, "values": {"filled_shells": {"La 5d": {"electrons_per_atom": 2.2, "centre_eV": -2.81, "lower_mark_eV": null, "upper_mark_eV": -0.4}, "La 4f": {"electrons_per_atom": 0.2, "centre_eV": -1.95, "lower_mark_eV": -5.2, "upper_mark_eV": -0.2}, "Rh 4d": {"electrons_per_atom": 8.3, "centre_eV": -2.9, "lower_mark_eV": -5.3, "upper_mark_eV": -1.1}, "Pt 5d": {"electrons_per_atom": 8.9, "centre_eV": -3.75, "lower_mark_eV": -5.5, "upper_mark_eV": -1.7}, "As 4s": {"electrons_per_atom": 1.5, "centre_eV": -11.88, "lower_mark_eV": -12.7, "upper_mark_eV": -6.7}, "As 4p": {"electrons_per_atom": 3.4, "centre_eV": -4.23, "lower_mark_eV": -6.3, "upper_mark_eV": -1.0}}, "states_at_the_fermi_level_per_eV_per_atom": 0.57, "mean_states_per_eV_per_atom_in_ranges_from_the_fermi_level": {"−1.5 to 0 eV": 0.61, "−0.3 to 0 eV": 0.55, "0 to 0.3 eV": 0.53, "0 to 1.5 eV": 0.39}, "shares_at_the_fermi_level_percent": {"Rh 4d": 37, "As 4p": 24, "La 5d": 15, "Pt 5d": 12, "La 4f": 4, "As 4s": 4, "the rest": 5}, "states_at_the_fermi_level_per_eV_per_atom_of_its_element": {"La 5d": 0.42, "La 4f": 0.1, "Rh 4d": 0.7, "Pt 5d": 0.67, "As 4s": 0.052, "As 4p": 0.34}}, "ground_state": {"method": "r²SCAN", "program": "our DFT code", "energy_above_hull_meV_per_atom": 34, "magnetic_order": "antiferromagnetic", "kind_of_order_is_decided_in_this_method": false}, "notes_on_the_results": {"notes": ["Part of La 5d lies far down, among the s bands, which pull its lower mark down to −8.9 eV, so that isn't given as a value.", "Within 1.5 eV of the Fermi level the density of states, per eV and atom and averaged over about 0.1 eV, is highest (0.80) at the lower end of that range. Within 1.5 eV of the Fermi level it is lowest (0.30) at +0.75 eV.", "The remaining notes are on the crystal's structure and ground state.", "The magnetic order is undecided, since the lowest states are too close to rank with confidence. DFT often gives a metal weak moments that the real one lacks, so this one's may not be real."]}, "run_times": {"this_property": ["Our DFT code, r²SCAN single point with density of states (20 atoms, 192 k-points, 900-point k-mesh for the density of states, spin-polarised): 3.0 min on 16 vCPUs (AMD EPYC)."]}}